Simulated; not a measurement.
{"formula": "Tl3Ca2NpSe6", "space_group": "C2/m", "property": "Bader charges", "method": {"name": "r²SCAN+rVV10, with Bader's analysis of the density", "program": "our DFT code", "known_error": "In our tests on over 100 crystals, our DFT code's and VASP's mean charges of an element differed by 0.01 e in the median, and by about 0.3 e at most, in perchlorates, where our DFT code's match a calculation with all the electrons."}, "notes": ["A Bader charge is not an oxidation state: in a salt it's usually smaller, and in an alloy it also counts how the atoms share the space.", "Our own script averages the atoms' charges, and gives any maximum of the density on a bond between two like atoms of a non-metal or metalloid to those atoms.", "The values leave out spin–orbit coupling.", "The remaining notes are on the crystal's structure and ground state.", "A partly filled 5f shell has several states in r²SCAN, and a calculation can end in one that is up to 0.1 eV per atom above the lowest, with another gap and another ranking of the magnetic orders.", "The ground state's moments on neptunium are the spins alone, without the orbital moments that spin–orbit coupling brings. The real moments on neptunium, and their order, may be quite different, or they may vanish.", "r²SCAN puts the filled 5f levels of neptunium too high and the empty ones too low, so the real gap may be much wider than r²SCAN's.", "The ground state's band edges weren't searched for again with spin–orbit coupling, so its gap with that may be too wide. The ground state's two gaps alone don't show whether spin–orbit coupling has inverted the bands.", "r²SCAN+rVV10 can choose the wrong magnetic order, or give one to a crystal that really has none."], "values": {"mean_charges_e": {"Tl": 0.57, "Ca": 1.49, "Np": 1.86, "Se": -1.09}, "mean_basin_volumes_Å3": {"Tl": 30.3, "Ca": 14.1, "Np": 19.6, "Se": 34.3}}, "structure": {"cell": {"a": 7.257, "b": 12.489, "c": 7.97, "beta": 107.5}, "sites": [["Tl", "2a", 0, 0, 0], ["Tl", "4g", 0, 0.3285, 0], ["Ca", "4h", 0, 0.165, 0.5], ["Np", "2d", 0, 0.5, 0.5], ["Se", "4i", 0.2596, 0, 0.7173], ["Se", "8j", 0.225, 0.344, 0.7073]], "relaxed_in": "r²SCAN+rVV10", "starting_structure": "a calculated one from the Alexandria database"}, "ground_state": {"method": "r²SCAN+rVV10", "program": "our DFT code", "energy_above_hull_meV_per_atom": 47, "magnetic_order": "antiferromagnetic"}, "run_times": {"this_property": ["Our DFT code, r²SCAN+rVV10 single point with Bader charges (24 atoms, 147 k-points, spin-polarised): 5.0 min on 16 vCPUs (Intel Xeon)."]}}